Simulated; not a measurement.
{"formula": "RuSiP3O11", "space_group": "R-3c", "property": "relaxed structure and formation energy", "method": {"name": "r²SCAN", "program": "dft", "known_error": "On oxides and halides in our tests, it missed measured formation enthalpies by 0.07 eV per atom and volumes by 1% on average. Its competing phases and elements may have used any of our builds. Put on one zero, their energies agreed within 0.13 meV per atom in nine of ten, but about one magnetic run in fifty ended in another state."}, "notes": ["A learned potential took the relaxation's first steps, and DFT finished it. No distortion of lower symmetry was looked for, except any that an order of spins or orbitals brings, so the crystal may be unstable against one.", "The hull is built from a list of measured and predicted phases of these elements, in the same method. Most of those were relaxed by a learned potential and then loosely by DFT, which in a few left the potential's cell as it was.", "In our tests the cohesive energies of 22 transition metals missed by 0.4 eV per atom on average, and a compound carries its elements' errors in proportion.", "A label such as O1 counts that element's sites, in the structure's order.", "Our list of phases has no other structure of this formula, so none was compared.", "The calculation leaves out spin–orbit coupling, which is strong on Ru, and can change or remove the moments, and with them the order and any gap.", "r²SCAN can choose the wrong magnetic order, or give one to a crystal that really has none."], "caution": "Some of these results are doubtful; see the notes after them.", "structure": {"cell": {"a": 8.275, "c": 39.4}, "sites": [["Ru", "12c", 0, 0, 0.1588], ["Si", "12c", 0, 0, 0.04], ["P", "36f", 0.0012, 0.2956, 0.2865], ["O", "6b", 0, 0, 0], ["O", "18e", 0.2104, 0, 0.25], ["O", "36f", 0.0484, 0.2048, 0.5532], ["O", "36f", 0.0884, 0.2241, 0.8727], ["O", "36f", 0.096, 0.2315, 0.1891]], "relaxed_in": "r²SCAN", "before_relaxation": {"source": "a calculated one from the Materials Project", "space_group": "R-3c", "cell": {"a": 8.4, "c": 39.899}, "sites": [["Ru", "12c", 0, 0, 0.1589], ["Si", "12c", 0, 0, 0.0398], ["P", "36f", 0.0012, 0.2961, 0.2865], ["O", "6b", 0, 0, 0], ["O", "18e", 0.2123, 0, 0.25], ["O", "36f", 0.0446, 0.2023, 0.553], ["O", "36f", 0.0829, 0.2212, 0.873], ["O", "36f", 0.0919, 0.2288, 0.1891]]}}, "values": {"formation_energy_eV_per_atom": -2.208, "energy_above_hull_meV_per_atom": 19, "cohesive_energy_eV_per_atom": 5.48, "band_gap_eV": 0.73, "gap_is_direct": false, "least_direct_gap_eV": 0.78, "density_g_per_cm3": 3.4, "volume_Å3_per_atom": 12.17, "magnetic_order": "antiferromagnetic", "kind_of_order_is_decided_in_this_method": false, "net_moment_μB_per_formula_unit": 0.0, "dimensions_of_bonding": 3, "is_polar": false, "nearest_neighbours_Å": {"P–O": 1.49, "Si–O": 1.57, "Ru–O": 2.04}, "neighbours": {"Ru": "6 O (3 at 2.04 and 3 at 2.05 Å) [RuO₆ octahedron]", "Si": "4 O (1 at 1.57 and 3 at 1.62 Å) [SiO₄ tetrahedron]", "P": "4 O at 1.49 to 1.60 Å", "O1": "2 Si at 1.57 Å (180° apart)", "O2": "2 P at 1.60 Å (128° apart)", "O3": "1 P at 1.58 Å and 1 Si at 1.62 Å (P–O–Si 134°)", "O4 and O5": "1 P at 1.49 to 1.50 Å and 1 Ru at 2.04 to 2.05 Å (P–O–Ru 132 to 138°)"}, "shortest_distances_of_other_pairs_Å": {"Si–Si": 3.15}, "lowest_mixture_of_other_formulas": [{"formula": "SiP2O7", "space_group": "P2_1/c", "share_of_atoms": 0.625, "formation_energy_eV_per_atom": -2.508, "structure_is_from": "the Materials Project"}, {"formula": "RuP2O7", "space_group": "P-1", "share_of_atoms": 0.312, "formation_energy_eV_per_atom": -1.935, "structure_is_from": "OQMD"}, {"formula": "RuO2", "space_group": "P4_2/mnm", "share_of_atoms": 0.047, "formation_energy_eV_per_atom": -1.193, "structure_is_from": "the Materials Project"}, {"formula": "Ru", "share_of_atoms": 0.016}], "energy_above_that_mixture_meV_per_atom": 19}, "measured": ["The measured magnetic order is antiferromagnetic, in a G-type pattern, at 0.08 K, by neutron diffraction, on a powder (Abdeldaim et al., Nature Communications, 2024).", "The measured ordered moment of its Ru atoms is 0.35 μB, at 0.08 K, by neutron diffraction, on a powder (Abdeldaim et al., Nature Communications, 2024).", "The measured Néel temperature is 1.3 K, by specific heat, on a pressed powder (Abdeldaim et al., Nature Communications, 2024).", "A real order can be non-collinear, or repeat over a longer distance than any of the few arrangements that are calculated.", "An ordered moment that is measured by neutrons includes the orbital part, and in an antiferromagnet is lowered by zero-point fluctuations of the spins, while a calculated one is the spin within a sphere."], "notes_on_the_results": {"notes": ["The lowest orders that were compared lie within 1 meV per magnetic atom of each other, so in this method the crystal would order only below about 10 K, if at all, unless other pairs of spins couple more strongly.", "Through its 6 O, Ru shares corners with 6 P. Through its 4 O, Si shares corners with 1 Si (Si–O–Si 180°) and 3 P. Through its 4 O, P shares corners with 2 Ru, 1 Si and 1 P (P–O–P 128°).", "The formation energy is relative to hcp Ru, diamond Si, black P (measured enthalpies usually start from red P or else from white P, which lies higher) and O₂ molecules.", "The relaxed crystal is itself among the listed phases, one from the Materials Project, and the Materials Project or the COD lists a sample in its space group.", "The magnetic order is undecided, since the lowest states are too close to rank with confidence.", "The band gap is indirect, from a point near k = (0.33, 0.33, 0) to Γ. The least direct gap lies at a point near k = (0.29, 0.38, 0.33). Here k is in the reciprocal axes of the conventional cell.", "Without a U, the gap in r²SCAN of a compound with moments on an open d shell can be several times too narrow."]}, "run_times": {"relaxation_and_ground_state": ["The learned potential PET-MAD, first guess at the structure, which DFT may not use (64 atoms): 16 s on 4 vCPUs (AMD EPYC).", "r²SCAN single point, 17 runs: from 11 s (64 atoms, 36 k-points, light settings) to 47 s (128 atoms, 18 k-points, spin-polarised, light settings) on 16 vCPUs (AMD EPYC), summing to 8.5 min.", "r²SCAN relaxation (64 atoms, 36 k-points, spin-polarised, 6 steps): 37 s on 16 vCPUs (AMD EPYC).", "r²SCAN single point with band energies, 2 runs (64 atoms, 64 k-points, spin-polarised): 74 s (bands at 51 k-points) and 79 s (bands at 33 k-points) on 16 vCPUs (AMD EPYC).", "Together these used 3.1 vCPU-hours."]}}